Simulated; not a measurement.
{"formula": "Mn3B7O13F", "space_group": "R3c", "property": "dielectric response", "method": {"name": "r²SCAN+U (U = 1.7 eV on Mn) finite displacements for the vibrations and the Born charges, by forces and Berry phases, and HSE06 perturbation theory for the electronic permittivity, at 0 K, in its magnetic order and averaged over that order's domains", "program": "dft", "known_error": "In our tests of this method on magnetic insulators in which HSE06 gave a value, most of them with a U, the electronic permittivity was typically 5% from the measured one (12 crystals, whose mean errors reached 10%), and the static one typically 7% (15, many measured at room temperature, whose mean errors reached 21%)."}, "notes": ["Perturbation theory here doesn't take r²SCAN with spin, so the electronic permittivity is HSE06's, on the same structure.", "The indices and the reflectance, at normal incidence, hold well below the gap and above the vibrations, and the polarisability is by Clausius and Mossotti's relation. A single permittivity is a mean over directions, and the single index and the reflectance follow from the mean electronic permittivity. The principal indices are listed lowest first, and the birefringence is their spread.", "Tensors have x along a and y in the plane of a and b, and a Born tensor is that of the atom at its site's listed position, with a row for each direction of the field. An element's sites are numbered in the structure's order.", "The listed frequencies are harmonic, at Γ and transverse, with each degenerate set given once. Stability away from Γ wasn't calculated.", "The static permittivity is for a cell that keeps its shape, so it leaves out any part from a piezoelectric strain.", "The remaining notes are on the crystal's structure and ground state.", "In our tests on oxides of divalent Mn or Ni, the gap in r²SCAN with a U was mostly too narrow, by up to 1.8 eV.", "r²SCAN+U can choose the wrong magnetic order, or give one to a crystal that really has none."], "caution": "The crystal's structure or ground state is in some doubt; see the notes after the results.", "structure": {"cell": {"a": 8.627, "c": 21.393}, "sites": [["Mn", "18b", 0.0559, 0.527, 0], ["B", "6a", 0, 0, 0.112], ["B", "18b", 0.0057, 0.4995, 0.2595], ["B", "18b", 0.0996, 0.2028, 0.4809], ["O", "6a", 0, 0, 0.4966], ["O", "18b", 0.0008, 0.1588, 0.6145], ["O", "18b", 0.0242, 0.2274, 0.9239], ["O", "18b", 0.0265, 0.4462, 0.6977], ["O", "18b", 0.0729, 0.3771, 0.1379], ["F", "6a", 0, 0, 0.3026]], "relaxed_in": "r²SCAN+U (U = 1.7 eV on Mn)", "starting_structure": "a guess, made by putting other elements into another crystal's structure, and relaxing or resizing it with learned potentials"}, "values": {"static_permittivity": 6.75, "electronic_permittivity": 2.77, "ionic_permittivity": 3.98, "refractive_index": 1.66, "principal_refractive_indices": [1.636, 1.677, 1.677], "birefringence": 0.04, "reflectance_below_the_gap": 0.062, "electronic_polarisability_Å3_per_formula_unit": 20.3, "static_permittivity_tensor": [[7.06, 0, 0], [0, 7.06, 0], [0, 0, 6.13]], "electronic_permittivity_tensor": [[2.81, 0, 0], [0, 2.81, 0], [0, 0, 2.68]], "born_charges_e": [{"site": "Mn", "mean": 2.32, "tensor": [[2.29, -0.21, 0.39], [-0.23, 2.55, 0.24], [0.42, 0.27, 2.13]]}, {"site": "B1", "mean": 2.28, "tensor": [[2.79, -0.1, 0], [0.1, 2.79, 0], [0, 0, 1.27]]}, {"site": "B2", "mean": 2.45, "tensor": [[2.57, 0.08, -0.12], [0.17, 2.3, 0.02], [-0.1, -0.15, 2.49]]}, {"site": "B3", "mean": 2.44, "tensor": [[2.39, -0.02, -0.14], [0, 2.55, 0.18], [0.04, 0.14, 2.38]]}, {"site": "O1", "mean": -1.85, "tensor": [[-2.13, -0.03, 0], [0.03, -2.13, 0], [0, 0, -1.31]]}, {"site": "O2", "mean": -1.71, "tensor": [[-1.59, 0.11, 0.37], [0.14, -2.51, 0.12], [0.39, 0.02, -1.05]]}, {"site": "O3", "mean": -1.75, "tensor": [[-2.13, -0.18, -0.28], [-0.15, -1.15, 0.14], [-0.27, 0.1, -1.96]]}, {"site": "O4", "mean": -1.76, "tensor": [[-1.29, -0.28, 0.43], [-0.26, -1.69, 0.09], [0.42, 0.07, -2.3]]}, {"site": "O5", "mean": -1.73, "tensor": [[-1.69, 0.12, 0.56], [0.14, -2.07, -0.26], [0.6, -0.23, -1.42]]}, {"site": "F", "mean": -1.22, "tensor": [[-1.45, 0, 0], [0, -1.45, 0], [0, 0, -0.76]]}], "infrared_active_frequencies_cm-1": [102, 128, 151, 151, 161, 162, 183, 185, 189, 208, 213, 215, 216, 232, 246, 274, 282, 301, 327, 342, 347, 365, 380, 394, 421, 440, 447, 462, 485, 516, 526, 555, 560, 582, 596, 615, 622, 627, 641, 667, 669, 706, 723, 753, 780, 786, 793, 851, 855, 874, 916, 932, 936, 938, 949, 962, 978, 978, 1019, 1038, 1042, 1062, 1080, 1088, 1111, 1133, 1152, 1177, 1381, 1390], "permittivity_that_each_adds": [0.0, 0.01, 0.13, 0.03, 0.01, 0.0, 0.03, 0.01, 0.32, 0.2, 0.24, 0.17, 0.35, 0.39, 0.01, 0.31, 0.03, 0.03, 0.01, 0.0, 0.02, 0.0, 0.0, 0.02, 0.04, 0.02, 0.0, 0.0, 0.0, 0.0, 0.0, 0.02, 0.01, 0.0, 0.0, 0.03, 0.02, 0.02, 0.02, 0.0, 0.05, 0.08, 0.02, 0.0, 0.01, 0.0, 0.01, 0.01, 0.05, 0.13, 0.16, 0.23, 0.06, 0.01, 0.16, 0.0, 0.19, 0.1, 0.03, 0.0, 0.01, 0.01, 0.0, 0.0, 0.0, 0.02, 0.03, 0.04, 0.06, 0.0], "other_optical_frequencies_cm-1": [132, 159, 202, 225, 252, 278, 306, 360, 439, 482, 518, 536, 586, 629, 673, 733, 760, 945, 952, 1020, 1061, 1105, 1177, 1181], "highest_polar_longitudinal_frequency_cm-1": 1420}, "ground_state": {"method": "r²SCAN+U", "program": "dft", "energy_above_hull_meV_per_atom": 0, "magnetic_order": "antiferromagnetic", "kind_of_order_is_decided_in_this_method": false}, "notes_on_the_results": {"notes": ["Of the 3.98 that the ions add to the mean permittivity, 0.39 comes from the vibration at 232 cm⁻¹ (kinetic energy 59% O and 27% Mn), 0.35 from that at 216 cm⁻¹ (40% Mn, 34% F and 21% O) and 0.32 from that at 189 cm⁻¹ (53% O and 37% Mn). The lowest vibration that adds 0.1 or more is at 151 cm⁻¹ (48% Mn and 40% O), and adds 0.13. The polar vibrations' mean frequency, weighted by what each adds and taken over inverse squares, is 272 cm⁻¹.", "The lowest optical vibration's kinetic energy is 82% Mn, and the highest one's 73% B and 27% O.", "For comparison, the crystal was relaxed again and calculated wholly in PBEsol, with a U of 3.9 eV on Mn. Its volume there is 0.2% larger. Its gap on the k-mesh is then 4.12 eV. That gives a mean electronic permittivity of 2.98 and a static one of 7.02, with the lowest vibration at 101 cm⁻¹. That relaxation, and any run in PBEsol with phonons or Berry phases, count in this record's times, but not in its values.", "The remaining notes are on the crystal's structure and ground state.", "The magnetic order is undecided, since the lowest states are too close to rank with confidence.", "The gap depends on the order: in r²SCAN+U and on the same k-points, another state, with a net moment of 5.0 μB per formula unit, has a gap that is 0.14 eV narrower."]}, "run_times": {"this_property": ["r²SCAN+U finite-difference Γ-point phonons with their ground state (48 atoms, 3×3×3 k-mesh, spin-polarised): 61 min on 16 vCPUs (AMD EPYC).", "r²SCAN+U single point with Berry-phase polarisation, 145 runs (48 atoms, 3×3×3 k-mesh, spin-polarised): 18 to 84 s each on 16 vCPUs, summing to 82 min.", "HSE06 single point (48 atoms, 9 k-points, spin-polarised): 73 s on 16 vCPUs (Intel Xeon).", "HSE06 DFPT permittivity and Born charges with their ground state (48 atoms, 9 k-points, further k-points of its own for the field's response, spin-polarised): 25 min on 32 vCPUs (Intel Xeon).", "PBEsol+U single point, 2 runs (48 atoms, spin-polarised): 16 s (3×3×3 k-mesh) and 3.3 min (96 k-points) on 16 vCPUs.", "PBEsol+U relaxation (48 atoms, 3×3×3 k-mesh, spin-polarised, 5 steps): 62 s on 16 vCPUs (Intel Xeon).", "PBEsol+U single point with band energies, 3 runs (48 atoms, 96 k-points, spin-polarised): from 65 s (bands at 30 k-points) to 3.2 min (bands at 119 k-points) on 16 vCPUs, summing to 5.5 min.", "PBEsol+U DFPT Γ-point phonons, permittivity and Born charges with their ground state (48 atoms, 24 k-points, further k-points of its own for the field's response, spin-polarised): 9.0 min on 16 vCPUs (AMD EPYC).", "Together these used 56 vCPU-hours."]}}